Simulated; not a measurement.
{"property": "capture of carriers at a defect's level", "host": "α-Al₂O₃", "formula": "Al2O3", "space_group": "R-3c", "defect": "C on a site of O next to La on a site of Al", "symbol": "C_O–La_Al", "level": "(0/-1)", "method": "Every value is calculated by DFT, and not measured, in our plane-wave PAW DFT code. Each is under its method's name: the screened hybrid HSE06; DD-r²SCAN, which is r²SCAN with a share of 1/ε∞ = 0.322 of unscreened exact exchange; the middle-range hybrid HISS; or plain r²SCAN, whose gap is too narrow. The cell has 190 sites, on r²SCAN's lattice, with one mean-value k-point and smooth cutoffs centred on 510 eV (HSE06 and HISS) and 540 eV (DD-r²SCAN and r²SCAN). Each charge's start came from a search of many sites, shapes and spins in r²SCAN and HSE06, on an earlier build. HSE06 relaxed those starts. To find two states that a downhill path joins, one charge's structure is then given the other charge and relaxed. Each method relaxed both states at those spins, and followed each along the line through the minima, with closed shells kept unpolarised. Lower electronic states were searched for at both minima's structures, and not at the other points. The points take a looser SCF tolerance than the default, which moved a test's energy by under 0.2 meV. Where the carrier leaves its orbital on the defect, the difference of the two curves is extended as a straight line. Levels have Kumagai and Oba's correction (Phys. Rev. B 89, 195205), and count from that method's own band edges. The ions beyond the cell are added, as a second vibration that a point charge displaces, to the relaxation energies, Huang–Rhys factors, light, barriers and cross-sections. Cross-sections follow Alkauskas, Yan and Van de Walle (Phys. Rev. B 90, 075202), on each method's anharmonic curves. All take HSE06's electron–phonon coupling with the bands within 26 meV of the edge, uncorrected for the cell's charge, and a point charge's Sommerfeld factor at HSE06's harmonic mean mass. That analysis is by our own code. There is no spin–orbit coupling, dispersion term, vibrational entropy or narrowing of the gap by vibrations.", "lab_check": {"result": "This kind missed most of the marks that were set before it was compared with measurements. Only its levels passed. The figures are HSE06's, mostly for Si, Ge and GaN, and no gate oxide or silicon nitride was checked.", "levels": "Passed in HSE06 and DD-r²SCAN, and missed in the other two. 55 of 57 were found, and missed by 0.13 eV on average (10% of the gap), and by up to 0.67. DD-r²SCAN's missed by 0.13, HISS's by 0.18 and r²SCAN's by 0.28. Differences within a host missed by 0.14 eV, which is 90% of their mean size, though those over 0.2 eV had the right sign in 93% of pairs. The only three in oxides (Ga₂O₃ and ZnO) were all about 0.4 eV too shallow (34 to 71% of their depth). HSE06's gaps of GaN and AlN are 8% too narrow, and the other hybrids' 5 to 16% too wide. Oxides' gaps may be further off.", "relaxation_energies": "Missed. 20 were too large by 0.17 eV on average (53% of the measured mean), as an offset and not a factor, and the other hybrids' were larger still. In GaN about 0.07 eV of that comes from how the measured ones are defined. Changes within a host were good to 28%, and those over 0.1 eV had the right sign in 96% of pairs. Ten phonon energies were 37% too low, largely as they leave out the ions beyond the cell.", "light": "Missed. All 16 energies were too low, by 0.45 eV on average (17%; DD-r²SCAN's missed by 12% and HISS's by 11%) and by up to 1.3 in ZnO, though changes over 0.2 eV within a host all had the right sign. Ten widths in GaN were within 11% on average, but their order was unreliable.", "cross_sections": "Missed badly. 30 of 44 got a value. The 16 that release under three times their relaxation energy were off by a median factor of 10, and by up to 10⁵. The other 14 were off by a median factor of about 6,000, and by up to 10¹⁰ or more, nearly all too low, as were all 7 at attractive centres.", "barriers": "Missed. The cross-sections' own had a value for only 11, which missed by 0.02 eV on average, or as much as their size. Of the 16 classical barriers on the curves, 8 were under 0.1 eV, and the rest were 0.12 to 2.3 eV. So a high barrier or a small cross-section here doesn't show that the real capture is slow."}, "known_error": "A random sample, of 69 levels of 25 defects, was repeated in HSE06 in a cell about twice as large, at one k-point. In gaps over 2 eV the levels moved by 0.3% of the gap on average, the relaxation energies by 1.5% of their mean and the barriers by 5% of theirs. In narrower gaps those were 1.3%, 7% and 27%, the last mostly in a few cases. Cross-sections typically moved under twofold, but at worst by over 10⁵ (in Ge). By the later, fuller set of those repeats, about one in nine distances between the minima, and one in seven Huang–Rhys factors, moved by 10% or more. Searching 26 crossings in all coordinates changed their barriers by about 20% of their mean, and lowered 5 by over 0.1 eV. In a small cell, VASP's HSE06 repeated 172 sums of the two relaxation energies to 0.3% of their mean in the wider gaps, and to 0.5% in the narrower. In one more it ended in another electronic state, and was 55% higher. A barrier that rests on an extended curve is rough. Searching 61 defects again, with three times the random moves, found a lower state at 7 of their 183 stable charges (4%).", "definitions": "Q is the mass-weighted distance along the straight line from the higher charge's minimum (x = 0) to the lower's (x = 1). A charge's relaxation energy is its energy at the other's structure above its own minimum. Its phonon energy is from the cell's curvature along Q about that minimum, and its Huang–Rhys factor counts the phonons in its relaxation. A barrier on the curves is the least classical energy at which the two states meet, with the carrier at its band's edge. Tunnelling or a crossing off the line can make a real activation energy far lower, and a repulsive centre's field adds to it. Marcus's is (released − λ)²/4λ, for the mean relaxation energy λ, where the two are within twofold. A capture is inverted if it releases more than the final charge's relaxation energy. Light's energies are vertical ones, between the level and that band's edge. They're given where they lie in the gap and both charges keep the carrier on the defect, and don't show that it glows. A width is at half height, for a Gaussian. It takes one vibration along the line for all those in the cell, and so is narrower than they would give wherever soft and stiff ones both take part. A cross-section is for direct capture by many phonons alone, into one final structure, and is the coefficient over √(3kT/m), with the density-of-states mass. It leaves out capture through excited or hydrogen-like states, other vibrations, Auger capture and light, so a real one can be far larger. The carrier is taken to be in its band, though many oxides trap holes by themselves. A host's atom between the sites, with an empty site beside it, has sometimes just swung aside by about 1 Å, with its bonds whole. A small v is a vacancy.", "notes_with_values_in_HSE06_unless_they_name_another_method": ["Some of these results are doubtful; see the notes after them."], "band_gap_eV": {"HSE06": 8.11, "DD-r²SCAN": 10.15, "HISS": 9.45, "r²SCAN": 7.15}, "level_above_valence_band_eV": {"HSE06": 4.65, "DD-r²SCAN": 5.55, "HISS": 5.25, "r²SCAN": 3.7}, "distance_between_the_minima_u½Å": {"HSE06": 3.94, "DD-r²SCAN": 3.97, "HISS": 4.02, "r²SCAN": 3.52}, "longest_move_of_an_atom_Å": {"HSE06": 0.43, "DD-r²SCAN": 0.43, "HISS": 0.44, "r²SCAN": 0.38}, "part_of_each_relaxation_energy_from_ions_beyond_the_cell_eV": 0.39, "states": [{"charge": 0, "net_spin_μB": 0, "structure_in_HSE06": "One C lies 0.85 Å from a 4-fold site of O, with 1 O at 1.64 Å, 3 Al at 1.89 to 1.99 Å and 1 La at 2.22 Å. One La lies 0.63 Å from a 6-fold site of Al, with 9 O at 2.19 to 3.03 Å and 1 C at 2.22 Å. Those two atoms are 2.22 Å apart.", "relaxation_energy_eV": {"HSE06": 1.49, "DD-r²SCAN": 1.55, "HISS": 1.59, "r²SCAN": 1.27}, "phonon_energy_meV": {"HSE06": 35, "DD-r²SCAN": 36, "HISS": 38, "r²SCAN": 31}, "Huang_Rhys_factor": {"HSE06": 35.0, "DD-r²SCAN": 36.0, "HISS": 35.0, "r²SCAN": 32.0}}, {"charge": -1, "net_spin_μB": 1, "structure_in_HSE06": "One C lies 0.50 Å from a 4-fold site of O, with 3 Al at 1.86 to 1.93 Å, 1 La at 2.06 Å and 1 O at 2.32 Å. One La lies 0.56 Å from a 6-fold site of Al, with 1 C at 2.06 Å and 8 O at 2.18 to 2.93 Å. Those two atoms are 2.06 Å apart.", "relaxation_energy_eV": {"HSE06": 3.65, "DD-r²SCAN": 3.93, "HISS": 4.04, "r²SCAN": 3.19}, "phonon_energy_meV": {"HSE06": 44, "DD-r²SCAN": 45, "HISS": 46, "r²SCAN": 45}, "Huang_Rhys_factor": {"HSE06": 77.0, "DD-r²SCAN": 81.0, "HISS": 84.0, "r²SCAN": 66.0}}], "electron_capture": {"reaction": "C_O–La_Al(0) + e⁻ → C_O–La_Al(-1)", "centre": "neutral", "energy_released_eV": {"HSE06": 3.46, "DD-r²SCAN": 4.59, "HISS": 4.19, "r²SCAN": 3.45}, "barrier_rests_on_an_extended_curve_in": "DD-r²SCAN, HISS and r²SCAN", "barrier_on_the_curves_eV": {"HSE06": 0.0, "DD-r²SCAN": 0.03, "HISS": 0.0, "r²SCAN": 0.0}, "emitted_light_eV": {"DD-r²SCAN": 0.67, "HISS": 0.15, "r²SCAN": 0.26}, "absorbed_light_that_frees_the_carrier_eV": {"HSE06": 4.95, "DD-r²SCAN": 6.14, "HISS": 5.78, "r²SCAN": 4.72}, "direct_multiphonon_cross_section_at_300_K_cm²": {"HSE06": 1.4e-15, "DD-r²SCAN": 6.7e-16, "HISS": 1.4e-15, "r²SCAN": 1e-15}, "its_range_among_the_hybrids_in_decades": 0.3, "in_HSE06": {"coupling_eV_per_u½Å": 0.012, "coupling_taken_at": "C_O–La_Al(-1)", "Sommerfeld_factor_at_300_K": 1.0, "coefficient_at_300_K_cm³_per_s": 2.6e-08, "cross_section_cm²": {"150 K": 2.3e-15, "450 K": 9.6e-16}, "its_activation_energy_near_300_K_eV": -0.02}}, "hole_capture": {"reaction": "C_O–La_Al(-1) + h⁺ → C_O–La_Al(0)", "centre": "attractive", "energy_released_eV": {"HSE06": 4.65, "DD-r²SCAN": 5.55, "HISS": 5.25, "r²SCAN": 3.7}, "barrier_on_the_curves_eV": {"HSE06": "not found, as the level stops moving", "DD-r²SCAN": "not found, as the level stops moving", "HISS": "not found, as the level stops moving", "r²SCAN": "not found, as the level stops moving"}, "emitted_light_eV": {"HSE06": 3.16, "DD-r²SCAN": 4.0, "HISS": 3.66, "r²SCAN": 2.43}, "its_width_at_0_K_eV": {"HSE06": 0.56, "DD-r²SCAN": 0.56, "HISS": 0.57, "r²SCAN": 0.56}, "absorbed_light_that_frees_the_carrier_eV": {"DD-r²SCAN": 9.48, "HISS": 9.29, "r²SCAN": 6.89}, "no_cross_section": "The curves give none."}, "agreement_between_methods": {"the_level_lies": {"in the gap's upper half": "HSE06, DD-r²SCAN, HISS and r²SCAN"}, "the_electron's_capture_is": {"not inverted": "HSE06", "inverted": "DD-r²SCAN, HISS and r²SCAN"}, "the_hole's_capture_is": {"inverted": "HSE06, DD-r²SCAN, HISS and r²SCAN"}, "range_of_λ_among_the_hybrids_as_percent_of_its_mean": 9}, "atoms_in_HSE06": {"orbital_that_takes_the_carrier": "By Löwdin's projections at x = 0.5 and one k-point, which can make like atoms differ, it has 52% on C1 (mostly p), 21% on La1 (mostly d) and 15% on O1 (mostly p), and 0% on the half of the atoms that is furthest from the defect.", "bonds_and_near_distances_that_change_most_Å_from_0_to_-1": ["O1–C1 1.636 → 2.320", "Al2–O4 2.380 → 2.097", "Al4–O1 1.984 → 1.776", "O5–La1 3.383 → 3.199", "C1–La1 2.224 → 2.065", "Al1–O1 2.214 → 2.059"], "columns": "atom | place at x = 0, in Å from the defect's middle | move to x = 1, in Å | moments at x = 0 and 1, in μB | Bader charges likewise", "nearest_atoms": ["C1 | -0.41 1.03 0.13 | -0.11 -0.41 -0.06 | 0.00 0.50 | -1.63 -2.09", "La1 | 0.41 -1.03 -0.13 | 0.05 -0.17 -0.02 | 0.00 0.22 | 2.01 1.92", "O1 | -0.42 2.66 0.14 | 0.20 0.25 -0.03 | 0.00 0.07 | -1.45 -1.70", "Al1 | 0.59 1.44 1.69 | -0.14 0.08 -0.21 | 0.00 0.03 | 2.54 2.55", "Al2 | 0.47 1.50 -1.50 | 0.03 0.01 0.21 | 0.00 0.02 | 2.54 2.56", "Al3 | -2.00 0.23 1.02 | -0.04 -0.12 -0.01 | 0.00 0.03 | 2.54 2.55", "O2 | 2.54 -1.40 0.18 | 0.07 0.02 -0.01 | 0.00 0.01 | -1.64 -1.65", "O3 | -0.60 -2.97 0.16 | -0.05 -0.08 0.01 | 0.00 0.01 | -1.65 -1.65", "O4 | 2.11 1.45 0.22 | -0.08 0.02 -0.08 | 0.00 0.00 | -1.70 -1.72", "O5 | 2.15 -3.91 0.14 | -0.01 0.01 -0.01 | 0.00 0.00 | -1.72 -1.72", "Al4 | 0.48 4.20 1.01 | 0.03 0.07 -0.02 | 0.00 0.01 | 2.59 2.59"]}, "curves_in_HSE06": {"columns": "x | Q in u½Å | the cell's energy in eV above its own minimum, of C_O–La_Al(0) | of C_O–La_Al(-1). Brackets mark a point that the curve leaves out, as one charge's electrons are changing their state there or before it, and a dash one that wasn't obtained.", "points": ["-0.71 | -2.81 | 2.671 | –", "-0.58 | -2.27 | 1.460 | –", "-0.42 | -1.65 | 0.634 | –", "-0.31 | -1.21 | 0.298 | (4.188)", "0.00 | 0.00 | 0.000 | 3.254", "0.25 | 0.98 | 0.106 | 1.921", "0.50 | 1.97 | 0.339 | 0.870", "0.75 | 2.95 | 0.654 | 0.222", "1.00 | 3.94 | 1.092 | 0.000", "1.20 | 4.73 | 1.600 | 0.148", "1.40 | 5.51 | 2.313 | 0.608", "1.60 | 6.31 | 3.297 | 1.407", "1.81 | 7.14 | 4.636 | 2.607"]}, "repeats": {"HSE06_in_80_sites_at_one_k_point": {"level_above_valence_band_eV": 4.87, "distance_u½Å": 3.51, "relaxation_energies_eV": [1.53, 3.61], "barriers_eV": {"electron": 0.01, "hole": "not found, as the level stops moving"}, "sum_of_that_cell's_own_two_relaxation_energies_at_those_structures_eV": {"HSE06 in our DFT code": 4.095, "HSE06 in VASP 6.6.1, at 600 eV": 4.087}}}, "host_crystal": {"primitive_cell_Å": ["-4.7596 0.0000 0.0000", "2.3798 -4.1219 0.0000", "-2.3798 1.3740 4.3321"], "supercell_matrix": [[-2, -3, -1], [0, 2, -1], [3, 0, -1]], "nearest_image_Å": 12.7, "means_over_directions_in_r²SCAN": {"optical_permittivity": 3.1, "static_permittivity": 10.1, "mean_longitudinal_optical_phonon_meV": 108}, "masses_of_one_band_and_valley_in_HSE06": {"electron": {"density_of_states": 0.38, "harmonic_mean": 0.38}, "hole": {"density_of_states": 2.1, "harmonic_mean": 0.9}}}, "notes_on_the_results": {"notes_with_values_in_HSE06_unless_they_name_another_method": ["At the other charge's structure C_O–La_Al(0) has a lower electronic state than the one whose values are given: by 0.06 eV in DD-r²SCAN (net spin 0 μB).", "This C_O–La_Al(-1) lies 0.20 eV above the lowest that was found at that charge, and so is metastable. The level between the two charges' lowest states is at 4.45 eV from the valence band's edge.", "In HSE06, DD-r²SCAN, HISS and r²SCAN the level stops moving along the line before it reaches the valence band. An excited state, which an extended curve may follow, or other motions could still take it there, so this doesn't show that holes are captured slowly."]}, "run_times": ["HSE06 relaxation and search for lower electronic states in our DFT code, 4 runs (190 atoms): 26 to 157 s each on one H100.", "HSE06 in our DFT code: both charges' relaxations, the points of both curves, and the searches for lower electronic states, 2 runs (80 to 190 atoms): 106 to 181 s each on one H100.", "HSE06 relaxation of the perfect supercell, and band edges in the primitive cell, in our DFT code, 2 runs (80 to 190 atoms): 9 to 22 s each on one H200.", "HSE06 electron–phonon couplings with the band edges in our DFT code (190 atoms): 104 s on one H100.", "DD-r²SCAN in our DFT code: both charges' relaxations, the points of both curves, and the searches for lower electronic states (190 atoms): 223 s on one H100.", "DD-r²SCAN relaxation of the perfect supercell, and band edges in the primitive cell, in our DFT code (190 atoms): 14 s on one H200.", "HISS in our DFT code: both charges' relaxations, the points of both curves, and the searches for lower electronic states (190 atoms): 307 s on one H100.", "HISS relaxation of the perfect supercell, and band edges in the primitive cell, in our DFT code (190 atoms): 28 s on one H200.", "r²SCAN in our DFT code: both charges' relaxations, the points of both curves, and the searches for lower electronic states (190 atoms): 760 s on 32 vCPUs (Intel Xeon 6975P-C).", "r²SCAN relaxation of the perfect supercell, and band edges in the primitive cell, in our DFT code (190 atoms): 12 s on 32 vCPUs (AMD EPYC)."]}